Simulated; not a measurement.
{"formula": "ScTeBr", "space_group": "Pmmn", "property": "relaxed structure and formation energy", "method": {"name": "r²SCAN+rVV10", "program": "dft", "known_error": "On layered crystals in our tests, it missed measured formation enthalpies by 0.08 eV per atom and volumes by 1.9% on average. Its competing phases and elements may have used any of our builds. Put on one zero, their energies agreed within 0.13 meV per atom in nine of ten, but about one magnetic run in fifty ended in another state."}, "notes": ["A learned potential took the relaxation's first steps, and DFT finished it. No distortion of lower symmetry was looked for, except any that an order of spins or orbitals brings, so the crystal may be unstable against one.", "The values with spin–orbit coupling rest on a further run, with no atom moved. All the others leave it out.", "The hull is built from a list of measured and predicted phases of these elements, in the same method. Most of those were relaxed by a learned potential and then loosely by DFT, which in a few left the potential's cell as it was.", "In our tests the cohesive energies of 22 transition metals missed by 0.4 eV per atom on average, and a compound carries its elements' errors in proportion.", "The formation energy is relative to hcp Sc (ferromagnetic in r²SCAN+rVV10, unlike the real metal; the moments lower that metal by about 40 meV per Sc atom), trigonal Te and solid Br₂.", "Our list of phases has no other structure of this formula, so none was compared."], "caution": "Some of these results are doubtful; see the notes after them.", "structure": {"origin_choice": 2, "cell": {"a": 3.949, "b": 5.808, "c": 7.923}, "sites": [["Sc", "2a", 0.25, 0.25, 0.1427], ["Te", "2b", 0.25, 0.75, 0.1273], ["Br", "2b", 0.25, 0.75, 0.631]], "relaxed_in": "r²SCAN+rVV10", "before_relaxation": {"source": "a calculated one, made by putting other elements into a structure from the Materials Project or the Crystallography Open Database and relaxing it with the learned potential PET-OMat", "space_group": "Pmmn", "origin_choice": 2, "cell": {"a": 3.983, "b": 5.861, "c": 8.479}, "sites": [["Sc", "2a", 0.25, 0.25, 0.1341], ["Te", "2b", 0.25, 0.75, 0.1191], ["Br", "2b", 0.25, 0.75, 0.6531]]}}, "values": {"formation_energy_eV_per_atom": -1.647, "energy_above_hull_meV_per_atom": 23, "cohesive_energy_eV_per_atom": 4.38, "band_gap_eV": 0.8, "gap_is_direct": false, "least_direct_gap_eV": 0.88, "density_g_per_cm3": 4.61, "volume_Å3_per_atom": 30.29, "magnetic_order": "none", "formation_energy_with_spin_orbit_eV_per_atom": -1.64, "band_gap_with_spin_orbit_eV": 0.72, "least_direct_gap_with_spin_orbit_eV": 0.78, "dimensions_of_bonding": 2, "is_polar": false, "nearest_neighbours_Å": {"Sc–Br": 2.67, "Sc–Te": 2.91}, "neighbours": {"Sc": "2 Br at 2.67 Å and 4 Te at 2.91 Å [ScBr₂Te₄ octahedron, angles 85 to 96°]", "Te": "4 Sc at 2.91 Å", "Br": "2 Sc at 2.67 Å (96° apart)"}, "shortest_distances_of_other_pairs_Å": {"Sc–Sc": 3.95}, "lowest_mixture_of_other_formulas": [{"formula": "Sc2Te3", "space_group": "Fddd", "share_of_atoms": 0.556, "formation_energy_eV_per_atom": -1.442, "structure_is_from": "the Materials Project"}, {"formula": "ScBr3", "space_group": "R-3", "share_of_atoms": 0.444, "formation_energy_eV_per_atom": -1.954, "structure_is_by_analogy": true}], "energy_above_that_mixture_meV_per_atom": 23}, "notes_on_the_results": {"notes": ["Through its 4 Te and 2 Br, Sc shares edges with 6 Sc, and corners with 2 Sc (Sc–Te–Sc 175°).", "The strongest bonds, judged by their lengths, form layers, and the shortest contact between those is Te–Br at 3.99 Å.", "No moments survive from a start with parallel spins.", "The band gap is indirect, from the zone-boundary point k = (0, 0, 0.5) to the zone-boundary point k = (0.5, 0, 0). The least direct gap lies at Γ. Here k is in the reciprocal axes of the conventional cell.", "At its size, the gap in r²SCAN+rVV10 is typically 20 to 40% too narrow, by our tests, and can be under half the real one."]}, "run_times": {"relaxation_and_ground_state": ["r²SCAN+rVV10 single point, 3 runs (6 atoms): from 10 s (80 k-points) to 17 s (256 k-points) on 4 vCPUs (Intel Xeon), summing to 43 s.", "r²SCAN+rVV10 relaxation (6 atoms, 96 k-points, 7 steps): 35 s on 4 vCPUs (Intel Xeon).", "r²SCAN+rVV10 relaxation (6 atoms, 210 k-points, 4 steps): 9 s on 16 vCPUs (Intel Xeon).", "r²SCAN+rVV10 single point with band energies (6 atoms, 120 k-points, bands at 139 k-points): 7 s on 16 vCPUs (AMD EPYC).", "r²SCAN+rVV10 single point with band energies (6 atoms, 120 k-points, bands at 19 k-points): 16 s on 4 vCPUs (Intel Xeon).", "r²SCAN+rVV10+SOC single point with band energies (6 atoms, 80 k-points, bands at 13 k-points): 6 s on 16 vCPUs (Intel Xeon).", "Together these used 12 vCPU-minutes."]}}